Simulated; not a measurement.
{"formula": "CaNiF5", "space_group": "P2_1/c", "property": "band gap", "method": {"name": "HSE06, without phonons or spin–orbit coupling", "program": "dft", "known_error": "In our tests on 44 magnetic insulators of 3d metals, HSE06 missed the measured gap, mostly an edge of absorption, by 0.7 eV on average, and was usually too wide."}, "notes": ["Excitations within a partly filled d shell can absorb light far below this gap.", "Coordinates of k are in the reciprocal axes of the conventional cell.", "The remaining notes are on the crystal's structure and ground state.", "r²SCAN+U can choose the wrong magnetic order, or give one to a crystal that really has none."], "values": {"band_gap_eV": 3.51, "gap_type": "direct", "valence_top_at": "zone-boundary point k = (0.5, 0, −0.5)", "conduction_bottom_at": "zone-boundary point k = (0.5, 0, −0.5)", "least_direct_gap_eV": 3.51, "sizes_of_the_largest_moments_within_atomic_spheres_μB": {"Ni": 0.85}}, "structure": {"cell": {"a": 5.273, "b": 9.802, "c": 7.739, "beta": 111.11}, "sites": [["Ca", "4e", 0.0325, 0.0216, 0.2574], ["Ni", "4e", 0.3723, 0.2461, 0.5955], ["F", "4e", 0.0858, 0.1272, 0.5495], ["F", "4e", 0.1373, 0.1126, 0.0049], ["F", "4e", 0.3457, 0.6417, 0.3655], ["F", "4e", 0.3405, 0.2003, 0.337], ["F", "4e", 0.4054, 0.6056, 0.8116]], "relaxed_in": "r²SCAN+U (U = 2.4 eV on Ni)", "starting_structure": "a calculated one from the Materials Project"}, "ground_state": {"method": "r²SCAN+U", "program": "dft", "energy_above_hull_meV_per_atom": 0, "band_gap_eV": 1.66, "magnetic_order": "antiferromagnetic"}, "notes_on_the_results": {"notes": ["The conduction bands are as low at the zone-boundary point k = (0.5, 0, 0), to within 0.01 eV."]}, "run_times": {"this_property": ["HSE06 single point with band energies (28 atoms, 24 k-points, bands at 7 k-points, spin-polarised): 2.4 min on 16 vCPUs (Intel Xeon)."]}}